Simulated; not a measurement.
{"formula": "Sc4NbN5", "space_group": "Immm", "property": "relaxed structure and formation energy", "method": {"name": "r²SCAN", "program": "dft", "known_error": "On compounds other than oxides and halides in our tests, it missed measured formation enthalpies by 0.06 eV per atom and volumes by 1.6% on average. Its competing phases and elements may have used any of our builds. Put on one zero, their energies agreed within 0.13 meV per atom in nine of ten, but about one magnetic run in fifty ended in another state."}, "notes": ["A learned potential took the relaxation's first steps, and DFT finished it. No distortion of lower symmetry was looked for, except any that an order of spins or orbitals brings, so the crystal may be unstable against one.", "The hull is built from a list of measured and predicted phases of these elements, in the same method. Most of those were relaxed by a learned potential and then loosely by DFT, which in a few left the potential's cell as it was.", "In our tests the cohesive energies of 22 transition metals missed by 0.4 eV per atom on average, and a compound carries its elements' errors in proportion.", "The states at the Fermi level are averaged over about 0.1 eV.", "A label such as Sc1 counts that element's sites, in the structure's order.", "The formation energy is relative to hcp Sc (ferromagnetic in r²SCAN, unlike the real metal; the moments lower that metal by about 40 meV per Sc atom), bcc Nb and N₂ molecules.", "Our list of phases has no other structure of this formula, so none was compared."], "values": {"formation_energy_eV_per_atom": -2.021, "energy_above_hull_meV_per_atom": 36, "cohesive_energy_eV_per_atom": 6.67, "band_gap_eV": 0.0, "states_at_fermi_level_per_eV_per_atom": 0.19, "unenhanced_sommerfeld_coefficient_mJ_per_K2_per_mol_of_atoms": 0.44, "density_g_per_cm3": 5.12, "volume_Å3_per_atom": 11.11, "magnetic_order": "none", "dimensions_of_bonding": 3, "is_polar": false, "nearest_neighbours_Å": {"Nb–N": 2.22, "Sc–N": 2.22}, "neighbours": {"Sc1": "6 N (2 at 2.23 and 4 at 2.25 Å), 11 Sc at 3.14 to 3.17 Å and 1 Nb at 3.16 Å [ScN₆ octahedron]", "Sc2": "6 N (2 at 2.22, 2 at 2.23 and 2 at 2.24 Å), 8 Sc at 3.14 to 3.19 Å and 4 Nb at 3.16 Å [ScN₆ octahedron]", "Nb": "6 N (4 at 2.22 and 2 at 2.23 Å), 2 Nb at 3.15 Å and 10 Sc at 3.16 Å [NbN₆ octahedron]", "N1": "2 Nb at 2.23 Å and 4 Sc at 2.24 Å", "N2": "2 Nb at 2.22 Å and 4 Sc (2 at 2.23 and 2 at 2.25 Å)", "N3": "6 Sc (2 at 2.22, 2 at 2.23 and 2 at 2.25 Å)"}, "lowest_mixture_of_other_formulas": [{"formula": "ScN", "space_group": "Fm-3m", "share_of_atoms": 0.6, "formation_energy_eV_per_atom": -2.18, "structure_is_from": "the Materials Project"}, {"formula": "ScNbN2", "space_group": "P6_3/mmc", "share_of_atoms": 0.4, "formation_energy_eV_per_atom": -1.874, "structure_is_by_analogy": true}], "energy_above_that_mixture_meV_per_atom": 36}, "structure": {"cell": {"a": 3.152, "b": 4.45, "c": 15.842}, "sites": [["Sc", "4i", 0, 0, 0.1994], ["Sc", "4i", 0, 0, 0.3995], ["Nb", "2a", 0, 0, 0], ["N", "2d", 0.5, 0, 0.5], ["N", "4j", 0.5, 0, 0.0985], ["N", "4j", 0.5, 0, 0.3003]], "relaxed_in": "r²SCAN", "before_relaxation": {"source": "a calculated one from the Alexandria database", "space_group": "Immm", "cell": {"a": 3.165, "b": 4.48, "c": 15.918}, "sites": [["Sc", "4i", 0, 0, 0.1995], ["Sc", "4i", 0, 0, 0.3994], ["Nb", "2a", 0, 0, 0], ["N", "2d", 0.5, 0, 0.5], ["N", "4j", 0.5, 0, 0.099], ["N", "4j", 0.5, 0, 0.3005]]}}, "notes_on_the_results": {"notes": ["Through its 6 N, Sc1 shares edges with 11 Sc and 1 Nb, and corners with 4 Sc (Sc–N–Sc 179 to 180°) and 2 Nb. Through its 6 N, Sc2 shares edges with 8 Sc and 4 Nb, and corners with 6 Sc (Sc–N–Sc 178 to 180°). Through its 6 N, Nb shares edges with 10 Sc and 2 Nb, and corners with 4 Sc and 2 Nb (Nb–N–Nb 180°).", "No lower state came from starting with parallel or opposed spins."]}, "run_times": {"relaxation_and_ground_state": ["The learned potential PET-MAD, first guess at the structure, which DFT may not use (10 atoms): 18 s on 4 vCPUs (AMD EPYC).", "r²SCAN single point, 8 runs (10 atoms): from 8 s (400 k-points, light settings) to 20 s (972 k-points) on 4 vCPUs (AMD EPYC), summing to 1.7 min.", "r²SCAN single point, 4 runs (20 atoms, spin-polarised, light settings): from 12 s (200 k-points) to 18 s (240 k-points) on 16 vCPUs (AMD EPYC), summing to 60 s.", "r²SCAN relaxation, 2 runs (10 atoms): 10 s (336 k-points, 6 steps) and 13 s (972 k-points, 4 steps) on 16 vCPUs (AMD EPYC).", "r²SCAN single point with band energies (10 atoms, 400 k-points, bands at 340 k-points): 9 s on 16 vCPUs (AMD EPYC).", "Together these used 33 vCPU-minutes."]}}